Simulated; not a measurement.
{"series": "Fluorite oxides with 2 Sc on cation sites and 1 anion vacancy, in a cell of 32 formula units, as a (111) film at -1% strain", "what_changes": "the host", "about": "These values are gathered from the members' own records, and the series may have further members that aren't given here. A pair of members is compared in the methods that have both. The methods disagree on it if two put it in opposite orders, each by more than any stated margin, and it's otherwise too close to tell if one is within that margin. Signs are counted likewise. A percentage is null where the mean size is within the margin. Agreement between methods doesn't show that they're right.", "quantities": [{"quantity": "the monoclinic (P2₁/c) phase's energy over that of the polar phase in the film's named orientation, in meV per formula unit"}, {"quantity": "the tetragonal (P4₂/nmc) phase's energy over that of the polar phase in the film's named orientation, in meV per formula unit"}, {"quantity": "the best-oriented polar phase's energy over that of the polar phase in the film's named orientation, in meV per formula unit"}, {"quantity": "the polar phase's gap, in eV", "methods_and_checks": ["DFT, from structures that the learned potential PET-MAD proposed. Each semilocal functional has its own relaxations, and any other method is a single point on those of r²SCAN+rVV10. A film is a bulk cell, strained from its own composition's stress-free polar phase. The gap counts a defect's level. The nearest checks against measurements follow. The HSE06 gap, against a film of Hf0.5Zr0.5O2: 6% too high on 1 value (mark 10%). This met our marks."], "members": [{"member": "Hf0.5Zr0.5O2", "r²SCAN+rVV10": 3.87, "r²SCAN": 3.95, "PBEsol": 3.48, "LDA": 3.44, "HSE06": 5.02}, {"member": "HfO2", "r²SCAN+rVV10": 3.87, "r²SCAN": 3.97, "PBEsol": 3.49, "LDA": 3.44, "HSE06": 5.04}, {"member": "ZrO2", "r²SCAN+rVV10": 3.77, "r²SCAN": 3.85, "PBEsol": 3.39, "LDA": 3.35, "HSE06": 4.9}], "agreement": {"margin": 0.03, "all methods": {"on_each_member's_sign": {"agree": 3, "disagree": 0}, "on_each_pair's_order": {"agree": 2, "disagree": 0, "too_close_to_tell": 1}}, "r²SCAN against r²SCAN+rVV10": {"on_each_member's_sign": {"agree": 3, "disagree": 0}, "on_each_pair's_order": {"agree": 2, "disagree": 0, "too_close_to_tell": 1}, "mean_difference": 0.0867, "mean_absolute_difference_as_percent_of_the_mean_size": 2.3, "mean_absolute_difference_in_changes_between_members_as_percent_of_their_mean_size": 20.0}, "PBEsol against r²SCAN+rVV10": {"on_each_member's_sign": {"agree": 3, "disagree": 0}, "on_each_pair's_order": {"agree": 2, "disagree": 0, "too_close_to_tell": 1}, "mean_difference": -0.383, "mean_absolute_difference_as_percent_of_the_mean_size": 10.0, "mean_absolute_difference_in_changes_between_members_as_percent_of_their_mean_size": 10.0}, "LDA against r²SCAN+rVV10": {"on_each_member's_sign": {"agree": 3, "disagree": 0}, "on_each_pair's_order": {"agree": 2, "disagree": 0, "too_close_to_tell": 1}, "mean_difference": -0.427, "mean_absolute_difference_as_percent_of_the_mean_size": 11.1, "mean_absolute_difference_in_changes_between_members_as_percent_of_their_mean_size": 10.0}, "HSE06 against r²SCAN+rVV10": {"on_each_member's_sign": {"agree": 3, "disagree": 0}, "on_each_pair's_order": {"agree": 2, "disagree": 0, "too_close_to_tell": 1}, "mean_difference": 1.15, "mean_absolute_difference_as_percent_of_the_mean_size": 30.0, "mean_absolute_difference_in_changes_between_members_as_percent_of_their_mean_size": 40.0}}}, {"quantity": "the barrier to uniform reversal by the tetragonal structure, in meV per formula unit"}, {"quantity": "the barrier to uniform reversal across the cation planes, in meV per formula unit"}, {"quantity": "the barrier on the lowest free path found, in meV per formula unit"}, {"quantity": "the polarisation that reverses by the tetragonal structure, in μC/cm²", "methods_and_checks": ["DFT, from structures that the learned potential PET-MAD proposed. Each semilocal functional has its own relaxations, and any other method is a single point on those of r²SCAN+rVV10. A film is a bulk cell, strained from its own composition's stress-free polar phase. The nearest checks against measurements follow, for r²SCAN+rVV10. The polarisation by the tetragonal route, against spontaneous ones inferred from Y-doped HfO2 films: 12% off on 3 values (mark 20%). This met our marks. That polarisation, against √3 times the remanent one of (111) HfO2 films with Ce, Y or Zr: 2.1 times as large on 5 values (mark 20%); the changes are 46% off; 2 of 2 go the right way. This missed our marks. A remanent value counts only the part of a film that is polar and switches."], "members": [{"member": "Hf0.5Zr0.5O2", "r²SCAN+rVV10": 52.0, "r²SCAN": 50.3, "PBEsol": 52.4, "LDA": 54.2}, {"member": "HfO2", "r²SCAN+rVV10": 52.1, "r²SCAN": 50.5, "PBEsol": 52.5, "LDA": 54.6}, {"member": "ZrO2", "r²SCAN+rVV10": 51.4, "r²SCAN": 49.7, "PBEsol": 52.1, "LDA": 53.5}], "agreement": {"margin": 0.3, "all methods": {"on_each_member's_sign": {"agree": 3, "disagree": 0}, "on_each_pair's_order": {"agree": 1, "disagree": 0, "too_close_to_tell": 2}}, "r²SCAN against r²SCAN+rVV10": {"on_each_member's_sign": {"agree": 3, "disagree": 0}, "on_each_pair's_order": {"agree": 2, "disagree": 0, "too_close_to_tell": 1}, "mean_difference": -1.67, "mean_absolute_difference_as_percent_of_the_mean_size": 3.2, "mean_absolute_difference_in_changes_between_members_as_percent_of_their_mean_size": 14.3}, "PBEsol against r²SCAN+rVV10": {"on_each_member's_sign": {"agree": 3, "disagree": 0}, "on_each_pair's_order": {"agree": 1, "disagree": 0, "too_close_to_tell": 2}, "mean_difference": 0.5, "mean_absolute_difference_as_percent_of_the_mean_size": 1.0, "mean_absolute_difference_in_changes_between_members_as_percent_of_their_mean_size": 42.9}, "LDA against r²SCAN+rVV10": {"on_each_member's_sign": {"agree": 3, "disagree": 0}, "on_each_pair's_order": {"agree": 2, "disagree": 0, "too_close_to_tell": 1}, "mean_difference": 2.27, "mean_absolute_difference_as_percent_of_the_mean_size": 4.4, "mean_absolute_difference_in_changes_between_members_as_percent_of_their_mean_size": 57.1}}}, {"quantity": "the polarisation that reverses across the cation planes, in μC/cm²", "methods_and_checks": ["DFT, from structures that the learned potential PET-MAD proposed. Each semilocal functional has its own relaxations, and any other method is a single point on those of r²SCAN+rVV10. A film is a bulk cell, strained from its own composition's stress-free polar phase. The nearest checks against measurements follow, for r²SCAN+rVV10. The polarisation by the tetragonal route, against spontaneous ones inferred from Y-doped HfO2 films: 12% off on 3 values (mark 20%). This met our marks. That polarisation, against √3 times the remanent one of (111) HfO2 films with Ce, Y or Zr: 2.1 times as large on 5 values (mark 20%); the changes are 46% off; 2 of 2 go the right way. This missed our marks. A remanent value counts only the part of a film that is polar and switches."], "members": [{"member": "Hf0.5Zr0.5O2", "r²SCAN+rVV10": 66.0, "r²SCAN": 67.1, "PBEsol": 65.8, "LDA": 65.9}, {"member": "HfO2", "r²SCAN+rVV10": 66.8, "r²SCAN": 67.8, "PBEsol": 66.5, "LDA": 66.3}, {"member": "ZrO2", "r²SCAN+rVV10": 65.6, "r²SCAN": 66.7, "PBEsol": 65.4, "LDA": 65.8}], "agreement": {"margin": 0.3, "all methods": {"on_each_member's_sign": {"agree": 3, "disagree": 0}, "on_each_pair's_order": {"agree": 2, "disagree": 0, "too_close_to_tell": 1}}, "r²SCAN against r²SCAN+rVV10": {"on_each_member's_sign": {"agree": 3, "disagree": 0}, "on_each_pair's_order": {"agree": 3, "disagree": 0}, "mean_difference": 1.07, "mean_absolute_difference_as_percent_of_the_mean_size": 1.6, "mean_absolute_difference_in_changes_between_members_as_percent_of_their_mean_size": 8.3}, "PBEsol against r²SCAN+rVV10": {"on_each_member's_sign": {"agree": 3, "disagree": 0}, "on_each_pair's_order": {"agree": 3, "disagree": 0}, "mean_difference": -0.233, "mean_absolute_difference_as_percent_of_the_mean_size": 0.4, "mean_absolute_difference_in_changes_between_members_as_percent_of_their_mean_size": 8.3}, "LDA against r²SCAN+rVV10": {"on_each_member's_sign": {"agree": 3, "disagree": 0}, "on_each_pair's_order": {"agree": 2, "disagree": 0, "too_close_to_tell": 1}, "mean_difference": -0.133, "mean_absolute_difference_as_percent_of_the_mean_size": 0.4, "mean_absolute_difference_in_changes_between_members_as_percent_of_their_mean_size": 58.3}}}]}